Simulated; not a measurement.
{"formula": "CsCu2Br3", "space_group": "Cmcm", "property": "band gap", "method": {"name": "HSE06, without phonons or spin–orbit coupling, but for the values that name the coupling", "program": "dft", "known_error": "In our tests on 80 compounds of Cu or Ag, HSE06 missed the measured gap by 0.35 eV on average, and was usually too narrow."}, "notes": ["The remaining notes are on the crystal's structure and ground state.", "r²SCAN binds monovalent Cu in halides too weakly against divalent Cu and the metal, by 0.3 to 0.5 eV for each Cu atom in our tests against measurement. So it makes the real CuCl, CuBr and CuI unstable, and halides with less Cu too stable."], "caution": "The crystal's structure or ground state is in some doubt; see the notes after the results.", "values": {"band_gap_eV": 3.09, "gap_type": "direct", "valence_top_at": "Γ", "conduction_bottom_at": "Γ", "least_direct_gap_eV": 3.09, "band_gap_with_spin_orbit_eV": 3.08}, "measured": ["Measured: optical gap 3.89 eV (powder, photoluminescence excitation peak at room temperature)."], "structure": {"cell": {"a": 9.556, "b": 12.222, "c": 5.733}, "sites": [["Cs", "4c", 0, 0.1679, 0.25], ["Cu", "8e", 0.365, 0, 0], ["Br", "4c", 0, 0.6316, 0.25], ["Br", "8g", 0.2201, 0.8839, 0.25]], "relaxed_in": "r²SCAN+rVV10", "starting_structure": "a measured one from the Crystallography Open Database"}, "ground_state": {"method": "r²SCAN+rVV10", "program": "dft", "energy_above_hull_meV_per_atom": 1, "band_gap_eV": 1.88, "magnetic_order": "none"}, "notes_on_the_results": {"notes": ["The gap with spin–orbit coupling is HSE06's, less the 0.01 eV that the coupling takes from the gap in r²SCAN on this structure.", "The remaining notes are on the crystal's structure and ground state.", "Its volume ends 5% smaller than in the measured structure from which it began, which is beyond the usual error."]}, "run_times": {"this_property": ["HSE06 single point with band energies (12 atoms, 36 k-points, bands at 4 k-points): 19 s on 16 vCPUs (AMD EPYC).", "r²SCAN single point, 2 runs (12 atoms): 6 s (32 k-points) and 18 s (120 k-points) on 4 vCPUs (Intel Xeon 6975P-C).", "r²SCAN single point with band energies, 2 runs (12 atoms, 32 k-points): 9 s (bands at 4 k-points) and 12 s (bands at 55 k-points) on 4 vCPUs (Intel Xeon 6975P-C).", "r²SCAN+SOC single point with band energies (12 atoms, 32 k-points, with a search for the band edges over many further k-points): 9 s on 16 vCPUs (AMD EPYC).", "Together these used 10 vCPU-minutes.", "Of these, the runs added for a study of the band edges with spin–orbit coupling (methods run: r²SCAN, r²SCAN+SOC) used 5.4 vCPU-minutes.", "A calculation may also rest on runs that weren't added for it."]}}